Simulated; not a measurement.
{"formula": "Ba14Cu2In4N7", "space_group": "P2/m", "property": "surface energy and work function", "of": {"face": "(0 0 1)", "terminations": ["half a plane of In, with In at 1.33 Å beneath it as cut", "half a plane of In, with 2 Ba at 0.56 Å beneath it as cut"]}, "method": {"name": "r²SCAN+rVV10 on a slab", "program": "dft", "known_error": "In our r²SCAN tests on four faces of Fe and Ni, work functions were 0.25 to 1.0 eV too low, and Fe's mean surface energy matched measurement; other magnets' are untested."}, "notes": ["The slab was started in the crystal's magnetic order, and no other was tried at the face.", "The surface stress is rough: in our test on one face of a metal, it went from 0.8 to 1.9 N/m with the mesh and the thickness.", "The moments are sizes, for each element's outermost atoms, however deep those lie. Each is within a sphere whose radius is about 0.4 of its atom's shortest bond, so a change in that bond at the face changes the value by that alone.", "The cut leaves half of one plane on each side, and a face that ends in a whole plane can have very different values.", "The slab's two sides differ, so its energy and stress are their means, and any pair of numbers is in the order of the terminations.", "The slab is bare and stoichiometric. A learned potential (PET-OMat) chose its cut and starting positions, from which r²SCAN+rVV10 relaxed it, with its middle held. A reconstruction may have been missed, and no other thickness was tried.", "The remaining notes are on the crystal's structure and ground state.", "r²SCAN+rVV10 can give a metal moments that are too large, or that the real one lacks, and can choose the wrong order."], "caution": "Some of these results are doubtful; see the notes after them.", "structure": {"cell": {"a": 9.206, "b": 8.061, "c": 21.632, "beta": 102.27}, "sites": [["Ba", "1a", 0, 0, 0], ["Ba", "1b", 0, 0.5, 0], ["Ba", "2k", 0, 0.2494, 0.5], ["Ba", "2m", 0.1146, 0, 0.1981], ["Ba", "2m", 0.2463, 0, 0.4116], ["Ba", "2m", 0.3353, 0, 0.5922], ["Ba", "2m", 0.414, 0, 0.7882], ["Ba", "2n", 0.2494, 0.5, 0.4169], ["Ba", "2n", 0.3293, 0.5, 0.591], ["Ba", "4o", 0.0766, 0.2573, 0.6899], ["Ba", "4o", 0.2491, 0.2498, 0.8915], ["Ba", "4o", 0.3395, 0.2667, 0.0865], ["Cu", "1d", 0.5, 0, 0], ["Cu", "1e", 0.5, 0.5, 0], ["Cu", "2l", 0.5, 0.2423, 0.5], ["In", "2n", 0.1436, 0.5, 0.1967], ["In", "2n", 0.4337, 0.5, 0.7794], ["In", "4o", 0.3708, 0.3014, 0.2835], ["N", "2m", 0.0573, 0, 0.6171], ["N", "2m", 0.1482, 0, 0.8051], ["N", "2m", 0.4807, 0, 0.9128], ["N", "2n", 0.047, 0.5, 0.6021], ["N", "2n", 0.2947, 0.5, 0.9945], ["N", "4o", 0.3008, 0.2407, 0.5025]], "relaxed_in": "r²SCAN+rVV10", "starting_structure": "a measured one from the Crystallography Open Database", "slab": {"atoms": 108, "thickness_A": 21.1, "surface_cell": {"a": 9.21, "b": 16.12, "gamma": 90.0}}}, "values": {"mean_surface_energy_J_per_m2": 0.61, "work_function_eV": [2.88, 2.68], "mean_tensile_surface_stress_averaged_over_directions_N_per_m": 0.2, "outer_atoms_move_out_from_slab_middle_A": [{"In": -0.62}, {"In": -0.12}], "moment_within_spheres_of_topmost_atoms_μB": [{"Ba": 0.01}, {"Ba": 0.01}], "their_moment_within_spheres_in_the_crystal_μB": [{"Ba": 0.0}, {"Ba": 0.0}]}, "ground_state": {"method": "r²SCAN+rVV10", "program": "dft", "energy_above_hull_meV_per_atom": 51, "magnetic_order": "antiferromagnetic"}, "notes_on_the_results": {"notes": ["Relaxing forms new In–In bonds of 2.93 Å in place of severed ones.", "It moves Ba atoms by up to 1.0 Å, so the values are of a face that has rearranged, and may no longer end as it was cut.", "The cut breaks 5.4 Ba–In (3.61 to 3.79 Å), 2.7 Ba–Ba (3.88 Å), 2.7 Ba–N (3.20 Å) and 2.7 In–In (2.95 to 2.97 Å) bonds per nm², for the two new faces together.", "Another cut of this face gives 0.61 J/m², as the mean of its two sides.", "The remaining notes are on the crystal's structure and ground state.", "The ground state's bands, in r²SCAN+rVV10, touch or overlap only slightly, and that functional can close a real gap."]}, "run_times": {"this_property": ["The learned potential PET-OMat, first guess at the structure, which DFT may not use (108 atoms): 16 s on 4 vCPUs (AMD EPYC).", "The learned potential PET-OMat, screening and relaxations of candidate slabs, 6 runs: from 7 s (at most 96 atoms) to 5.1 min (at most 142 atoms, 3 faces) on 16 vCPUs (AMD EPYC), summing to 11 min.", "r²SCAN+rVV10 relaxation in a fixed cell, 7 runs (108 atoms, spin-polarised, cell with vacuum): from 12 min (12 k-points, 6 steps) to 79 min (8 k-points, 26 steps) on 32 vCPUs (AMD EPYC), summing to 3.7 h.", "r²SCAN+rVV10 single point, 7 runs (108 atoms, spin-polarised): from 8.3 min (96 k-points) to 48 min (24 k-points, cell with vacuum) on 32 vCPUs, summing to 3.4 h.", "r²SCAN+rVV10 single point (108 atoms, 18 k-points, spin-polarised, cell with vacuum): 22 min on 16 vCPUs (AMD EPYC).", "Together these used 235 vCPU-hours.", "These runs were for 5 cuts of its faces together."]}}